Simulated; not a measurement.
{"formula": "V4Rh5Pt4", "space_group": "I4/m", "property": "magnetocrystalline anisotropy and orbital moments", "method": {"name": "r²SCAN with spin–orbit coupling, in the projected form, by second variation, summed by tetrahedra, without the spins' canting", "program": "dft", "known_error": "On 20 ferromagnetic metals in our tests, given their measured structures and orders, it had the measured easy direction for 16 and the anisotropy constant within a factor of two for 10, but another order can reverse its sign. r²SCAN has no unique form for spins that can tilt. On 60 random magnets with small cells, in the DFT code but with smearing, older PAW data and coarser k-meshes, the spin–orbit part in its multicollinear form, which we trust less, differed from the projected form's by a median of 21%, and had the other sign for 6."}, "notes": ["With so heavy an element, second variation can be a third off a self-consistent result.", "The anisotropy is for 0 K, and includes the dipolar energy. We haven't tested the orbital moments against measurements.", "An element's sites are numbered as they come in the structure.", "The remaining notes are on the crystal's structure and ground state.", "r²SCAN can give a metal moments that are too large, or that the real one lacks, and can choose the wrong order."], "caution": "Some of these results are doubtful; see the notes after them.", "structure": {"cell": {"a": 9.737, "c": 3.838}, "sites": [["V", "8h", 0.1419, 0.2283, 0], ["Rh", "2a", 0, 0, 0], ["Rh", "8h", 0.3107, 0.4496, 0], ["Pt", "8h", 0.0889, 0.6228, 0]], "relaxed_in": "r²SCAN", "starting_structure": "a calculated one from the Alexandria database"}, "values": {"anisotropy_constant_MJ_per_m3": 0.029, "anisotropy_energy_meV_per_magnetic_atom": 0.0082, "easy_axis": "c", "direction_is_clear_of_the_k_point_error": false, "spin_magnetisation_T": 0.16, "orbital_moments_μB": {"spins along c": {"V": 0.01, "Rh1": 0.012, "Rh2": 0.018, "Pt": 0.012}, "spins along a": {"V": 0.015, "Rh1": 0.009, "Rh2": 0.016, "Pt": 0.015}}}, "ground_state": {"method": "r²SCAN", "program": "dft", "energy_above_hull_meV_per_atom": 41, "magnetic_order": "ferromagnetic"}, "notes_on_the_results": {"notes": ["Spin–orbit coupling is added to the collinear state by second variation. In r²SCAN the spin moments within atomic spheres are V 0.79, Rh1 −0.16, Rh2 −0.20 μB.", "The easy axis comes out as c. Spins at right angles to it, along a, cost 0.0082 meV per magnetic atom more, so K = 0.029 MJ/m³, to within about 0.059 from the k-points and how they are summed. K is too near its error, so which direction is easier isn't settled.", "In meV per magnetic atom, the energy along a less that along c is made of +0.0296 from spin–orbit coupling in second variation with smearing, −0.0227 from removing the smearing and +0.0014 from the dipolar fields between the atoms (without a sample's shape). Half the change in each element's spin–orbit energy is V +0.0099, Rh −0.0455, Pt +0.0628. That splits what two elements cause together equally between them, and would add up to the first part if second order were exact. The shares leave out what removing the smearing adds, so they are at best a rough guide to which element causes the anisotropy.", "Orbital moments are means over a site's atoms, projected on orthogonalised (Löwdin) atomic orbitals, in second variation, and positive where parallel to the atom's spin.", "The anisotropy field 2|K|/M would be 0.46 T and the hardness 1.20, but no field, magnetic hardness or energy product is given as a value, since K's sign isn't settled.", "The dipolar part is summed over the spin density of the run without spin–orbit coupling. It leaves out each atom's field on itself, taking an atom to be all the points that lie nearest to it. With touching spheres as the atoms, it would be +0.0015 meV per magnetic atom, in place of +0.0014.", "In its projected form, r²SCAN sees the spin density only along the direction that is being tested, so a tilt of the spins away from that direction has no exchange field. Symmetry lets the spins cant when they lie along some of these directions. The projected form leaves out the energy of that canting, which can exceed the whole anisotropy, and reverse its sign.", "The finest k-mesh has 3,000 points. The directions' energies are summed on it by tetrahedra, which have no smearing but converge more slowly with the k-mesh. The density, the spin and orbital moments and the elements' shares have a Gaussian smearing of 0.1 eV. The PAW data and the cutoff, of 627 eV, are the defaults of the DFT code."]}, "run_times": {"this_property": ["r²SCAN single point (13 atoms, 375 k-points, spin-polarised): 28 s on 8 vCPUs (Intel Xeon).", "NumPy and SciPy, dipolar sum over the spin density: 5 s on 8 vCPUs (Intel Xeon).", "r²SCAN single point with force-theorem magnetic anisotropy, continued from the converged state (13 atoms, 375 k-points, 3,000-point k-mesh for the non-self-consistent bands, spin-polarised): 6.3 min on 8 vCPUs (Intel Xeon).", "Together these used 55 vCPU-minutes."]}}